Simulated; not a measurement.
{"formula": "Sr2ScMoO6", "space_group": "P2_1/c", "property": "band gap", "method": {"name": "HSE06, without phonons or spin–orbit coupling", "program": "dft", "known_error": "In our one test on a magnet of a 4d or 5d metal HSE06's gap was about 2 eV wider than the measured one, and in 44 magnetic insulators of 3d metals it missed by 0.7 eV on average."}, "notes": ["Those differ slightly, which adds to the error of any difference between the runs, and can by itself fail a check.", "The least direct gap is taken within one spin.", "HSE06's band edges were sought on its k-mesh, at points where the ground state's bands lie at or near their edges, and where its own levels pointed to a narrower gap. So a place that symmetry doesn't fix is usually taken from those bands, and is only rough.", "An atomic sphere holds only a third to three quarters of a 4d or 5d ion's spin.", "Coordinates of k are in the reciprocal axes of the conventional cell.", "The remaining notes are on the crystal's structure and ground state.", "The gap in r²SCAN+U may be too narrow, but a U on Mo or W can also open a gap in a crystal that is really a metal.", "r²SCAN+U can choose the wrong magnetic order, or give one to a crystal that really has none.", "A U can give moments to a compound with one d electron that really has none, as it does the metal SrVO₃, and VO₂, whose ions really pair."], "caution": "Some of these results are doubtful; see the notes after them.", "structure": {"cell": {"a": 5.652, "b": 5.655, "c": 9.889, "beta": 125.17}, "sites": [["Sr", "4e", 0.2508, 0.0213, 0.7517], ["Sc", "2a", 0, 0, 0], ["Mo", "2d", 0.5, 0, 0.5], ["O", "4e", 0.2085, 0.2055, 0.4759], ["O", "4e", 0.2591, 0.7212, 0.4725], ["O", "4e", 0.3063, 0.008, 0.255]], "relaxed_in": "r²SCAN+U (U = 2.7 eV on Mo)", "starting_structure": "a calculated one from the Alexandria database"}, "values": {"band_gap_eV": 1.13, "gap_type": "indirect", "valence_top_at": "zone-boundary point k = (0.5, 0, −1)", "conduction_bottom_at": "Γ", "least_direct_gap_eV": 1.21, "least_direct_gap_at": "near k = (0, 0, 0.47)", "sizes_of_the_largest_moments_within_atomic_spheres_μB": {"Mo": 0.51}}, "ground_state": {"method": "r²SCAN+U", "program": "dft", "energy_above_hull_meV_per_atom": 0, "band_gap_eV": 0.76, "magnetic_order": "ferromagnetic"}, "notes_on_the_results": {"notes": ["Both edges belong to the majority spin.", "HSE06 can hold up moments and open a false gap in a compound of a 4d or 5d metal that is really a metal, as many ruthenates and molybdates are."]}, "run_times": {"this_property": ["HSE06 single point with band energies (20 atoms, 36 k-points, bands at 7 k-points, spin-polarised): 84 s on 16 vCPUs (AMD EPYC).", "PBEsol+U single point, 2 runs (20 atoms, 12 k-points, spin-polarised): 9 to 12 s each on 4 vCPUs (AMD EPYC).", "PBEsol+U search for the lowest filling of the orbitals (20 atoms, 12 k-points, spin-polarised, light settings): 1.9 min on 4 vCPUs (AMD EPYC).", "HSE06 single point with band energies (20 atoms, 36 k-points, bands at 7 k-points, spin-polarised): 6.6 min on 16 vCPUs (AMD EPYC).", "Together these used 2.3 vCPU-hours."]}}